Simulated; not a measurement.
{"material": "Co(0001) on LaInO₃(010) (orthorhombic perovskite structure)", "family": "metal films on oxides and halides", "design": {"metal": "Co(0001)", "substrate": "LaInO3(010)"}, "interface": "Co(0001) on LaInO₃(010) (orthorhombic perovskite structure)", "metal_structure": "hcp", "model": "A clean film on a clean face, at 0 K. It is strained to a common cell with at least six of its atoms to a layer, and never to a smaller one or a multiple of that, even where the two lattices match, so it usually meets the face at many different sites. The work of adhesion is the work to part them, or twice the metal's surface energy if that is less. The contact angle follows from it by the Young–Dupré equation.", "method": "r²SCAN+rVV10 with PAW at 450 eV, in the DFT code. The learned potential PET-MAD searched for the face's reconstruction and the film's placing, and DFT relaxed the lowest that it found, with the ceramic's lower half held and the film's outer layers rigid. There is no dipole correction. The ceramic's surface energy is that of the lowest reconstruction that PET-MAD found in short searches of the face's smallest cell and of larger ones, by r²SCAN+rVV10, with its own PAW datasets and a smooth cutoff centred on 540 eV. It was relaxed on the slab's top, and the underside's share was taken off, so that the value is for a slab with it on both faces. A longer search might lower it. Each material's crystal, the ceramic's surface energy, the metal's and an insulator's band edges were calculated once beforehand, and aren't among this design's timed runs. The crystals and edges are from the DFT code, and a surface energy whose method isn't given above is from the DFT code.", "check_against_measurements": {"summary": "The work of adhesion was compared with published wetting, mostly read at second hand (Harding 1970, Ogino 1973, Li 1992, Gladkikh 2015, and others). Nearly all is of liquid drops, whose works were divided by 0.78, the median ratio of the liquids' measured tensions to the calculated surface energies. On 46 pairs, changes were 0.73 J/m² off, against 0.84 for predicting none, but changes of substrate alone were no better than predicting none, and Fe, Co and Ni on silica came out about 1 J/m² too low. So the least change is supported only for a change of metal. A single contact angle, fitted to all pairs, does better, at 0.60. Pairs that reacted in the laboratory were left out, though some are allowed here, such as Ti on MgO. The angle was not scored, and the height and the barrier are unchecked. Three pairs that were found later, on Y₂O₃ and BaTiO₃, were missed by 0.4 to 0.6 J/m², and leave those figures nearly as they are. Only 16 of the listed crystals were compared, so the rest are unchecked, as are films of Sb, Bi and compounds.", "properties": {"work of adhesion": {"bar": "missed, with an error in a change of 0.73 J/m² where at most 0.45 was allowed, and 73% of signs right where 80% were needed", "least_change_taken_as_resolved": "0.8 J/m²"}}, "failed": {"a work of adhesion's change between two substrates": "an error in a change of 0.68 J/m², against a bar of 0.45 and 0.60 for predicting no change"}}, "warnings": ["This face is polar, so half of its outermost plane was moved to the slab's other side. A real one may be compensated otherwise.", "The pair was screened for reactions by a potential with no spin, which can miss this metal's."], "caution": "Some of these results are doubtful; see the notes after them.", "work_of_adhesion_J_per_m2": null, "work_to_part_J_per_m2": null, "work_to_part_before_sides_relax_J_per_m2": null, "work_to_part_by_PET_MAD_J_per_m2": null, "given_back_as_sides_relax_J_per_m2": null, "contact_angle_degrees": null, "metal_surface_energy_J_per_m2": 2.55, "ceramic_surface_energy_mean_of_both_faces_J_per_m2": 1.62, "first_layer_above_highest_ceramic_atom_angstrom": 1.45, "first_layer_to_nearest_ceramic_atom": {"Co–In": {"least_angstrom": 2.41, "mean_angstrom": 3.02, "film_atoms": 20, "film_atoms_near_the_least": 8, "near_means_within_angstrom": 0.35}, "Co–O": {"least_angstrom": 1.84, "mean_angstrom": 2.62, "film_atoms": 20, "film_atoms_near_the_least": 10, "near_means_within_angstrom": 0.35}, "Co–La": {"least_angstrom": 3.52, "mean_angstrom": 4.15, "film_atoms": 20, "film_atoms_near_the_least": 6, "near_means_within_angstrom": 0.35}}, "in_the_top_angstrom_of_a_cell_of_the_bare_face": "1 In and 2 O, for the reconstruction under the film", "area_angstrom2": 101.8, "film_principal_strains": [0.0103, -0.0423], "angle_as_laid_between_film_shortest_in_plane_bond_and_face_shortest_repeat_degrees": 14.5, "k_mesh": [3, 2, 1], "electron_barrier_with_HSE06_edges_eV": 1.46, "ceramic_HSE06_gap_on_its_mesh_eV": 4.39, "barrier_range_over_the_middle_atoms_eV": 0.41, "barrier_definition": "The bulk's HSE06 conduction edge, lined up on the electrostatic potential at the slab's middle atoms, less the slab's r²SCAN+rVV10 Fermi level. The range is the span of those atoms' line-ups. That span is between single sites of a thin, relaxed slab, and isn't the mean's error. In 173 test designs the innermost atoms alone moved the mean by at most about 0.25 eV.", "bulk_HSE06_and_r2SCAN_edges_seconds_on_16_CPUs": 162, "crystals": ["LaInO₃ is indexed in Pnma, with a = 5.934 Å, b = 8.219 Å, c = 5.718 Å, as DFT relaxed it. It started from the Crystallography Open Database's entry 2013696, which PET-MAD relaxed first."], "structure_relaxed_by_PET_MAD": {"cell_angstrom": [[5.718, 5.934, 0.0], [-11.435, 5.934, 0.0], [0.0, 0.0, 27.022]], "elements": ["In", "In", "In", "O", "O", "O", "O", "O", "O", "La", "La", "La", "La", "La", "La", "O", "O", "O", "O", "O", "O", "O", "O", "O", "O", "O", "O", "In", "In", "In", "In", "In", "In", "O", "O", "O", "O", "O", "O", "La", "La", "La", "La", "La", "La", "O", "O", "O", "O", "O", "O", "O", "O", "O", "O", "O", "O", "In", "In", "In", "Co", "Co", "Co", "Co", "Co", "Co", "Co", "Co", "Co", "Co", "Co", "Co", "Co", "Co", "Co", "Co", "Co", "Co", "Co", "Co", "Co", "Co", "Co", "Co", "Co", "Co", "Co", "Co", "Co", "Co", "Co", "Co", "Co", "Co", "Co", "Co", "Co", "Co", "Co", "Co", "Co", "Co", "Co", "Co", "Co", "Co", "Co", "Co", "Co", "Co", "Co", "Co", "Co", "Co", "Co", "Co", "Co", "Co", "Co", "Co", "Co", "Co", "Co", "Co", "Co", "Co", "Co", "Co", "Co", "Co", "Co", "Co", "Co", "Co", "Co", "Co", "Co", "Co", "Co", "Co"], "positions_angstrom": [[-2.183, 9.665, 5.789], [3.535, 3.73, 5.789], [-2.183, 3.73, 5.789], [-2.597, 8.63, 7.614], [-8.315, 8.63, 7.614], [-2.597, 2.696, 7.614], [-9.397, 4.928, 6.156], [2.039, 4.928, 6.156], [-3.679, 4.928, 6.156], [-2.805, 6.284, 7.884], [-8.523, 6.284, 7.884], [2.913, 6.284, 7.884], [-5.233, 9.379, 7.538], [0.484, 3.444, 7.538], [-5.233, 3.444, 7.538], [-0.464, 8.86, 5.5], [-6.182, 8.86, 5.5], [-0.464, 2.926, 5.5], [-6.4, 5.474, 7.747], [5.035, 5.474, 7.747], [-0.682, 5.474, 7.747], [-3.978, 10.692, 9.297], [1.74, 4.758, 9.297], [-3.978, 4.758, 9.297], [-4.599, 7.725, 9.297], [1.119, 1.79, 9.297], [1.119, 7.725, 9.297], [-2.877, 8.893, 9.875], [2.83, 2.983, 9.817], [-2.857, 2.958, 9.835], [-5.698, 5.908, 9.726], [0.003, -0.002, 9.764], [0.013, 5.932, 9.778], [-1.726, 7.12, 10.396], [-7.466, 7.095, 10.23], [-1.734, 1.174, 10.373], [-6.871, 4.168, 10.484], [-6.901, 10.109, 10.431], [-1.155, 4.177, 10.475], [-8.37, 5.549, 11.864], [3.146, 5.402, 12.024], [-2.68, 5.447, 12.005], [-0.026, 8.613, 11.956], [-5.82, 8.477, 11.831], [-0.07, 2.645, 11.963], [-3.668, 9.337, 11.84], [2.044, 3.366, 11.801], [-3.632, 3.324, 11.811], [-4.994, 6.104, 11.771], [-10.796, 6.25, 11.844], [0.748, 6.287, 11.816], [-6.925, 4.017, 13.818], [-6.781, 9.957, 13.408], [-1.208, 4.236, 13.451], [-2.475, 7.039, 14.293], [-7.247, 7.007, 13.372], [-1.898, 0.602, 14.299], [-5.503, 5.758, 13.723], [6.349, 5.305, 13.688], [0.408, 5.687, 13.736], [-7.968, 4.783, 15.406], [-9.74, 6.675, 15.64], [0.032, 2.506, 15.685], [-2.314, 1.921, 15.529], [-3.984, 3.715, 15.632], [-5.75, 5.496, 16.019], [-7.484, 7.23, 15.242], [-9.168, 9.049, 15.602], [-1.658, 4.193, 15.336], [-3.483, 6.013, 15.444], [-5.244, 7.863, 15.692], [-6.871, 9.604, 15.307], [2.791, 5.478, 15.456], [0.592, 4.811, 15.911], [-1.185, 6.679, 15.548], [-2.919, 8.374, 15.519], [-4.537, 10.164, 15.783], [-12.1, 6.134, 15.671], [1.086, 7.302, 15.671], [-6.263, 3.176, 15.455], [-6.701, 4.365, 17.632], [-8.325, 6.163, 17.432], [-10.063, 7.989, 17.556], [-0.957, 1.478, 17.605], [-2.653, 3.239, 17.492], [-4.294, 4.982, 17.624], [-6.121, 6.9, 17.656], [-7.779, 8.55, 17.414], [-0.405, 3.801, 17.616], [-2.069, 5.589, 17.494], [-3.798, 7.37, 17.539], [-5.536, 9.188, 17.587], [-7.232, 10.926, 17.522], [1.986, 4.388, 17.607], [0.173, 6.266, 17.605], [-1.518, 7.987, 17.544], [-3.198, 9.74, 17.56], [-10.663, 5.638, 17.578], [2.486, 6.788, 17.545], [-4.957, 2.677, 17.532], [-7.989, 4.842, 19.519], [-9.704, 6.622, 19.519], [0.016, 2.468, 19.519], [-2.271, 1.875, 19.519], [-3.986, 3.655, 19.519], [-5.702, 5.435, 19.519], [-7.417, 7.216, 19.519], [-9.132, 8.996, 19.519], [-1.699, 4.248, 19.519], [-3.415, 6.029, 19.519], [-5.13, 7.809, 19.519], [-6.845, 9.589, 19.519], [2.875, 5.435, 19.519], [0.588, 4.842, 19.519], [-1.128, 6.622, 19.519], [-2.843, 8.402, 19.519], [-4.558, 10.183, 19.519], [-11.991, 6.029, 19.519], [1.16, 7.216, 19.519], [-6.273, 3.062, 19.519], [-6.655, 4.446, 21.522], [-8.37, 6.226, 21.522], [-10.085, 8.007, 21.522], [-0.937, 1.479, 21.522], [-2.652, 3.259, 21.522], [-4.368, 5.04, 21.522], [-6.083, 6.82, 21.522], [-7.798, 8.6, 21.522], [-0.365, 3.853, 21.522], [-2.08, 5.633, 21.522], [-3.796, 7.413, 21.522], [-5.511, 9.194, 21.522], [-7.226, 10.974, 21.522], [1.922, 4.446, 21.522], [0.207, 6.226, 21.522], [-1.509, 8.007, 21.522], [-3.224, 9.787, 21.522], [-10.657, 5.633, 21.522], [2.494, 6.82, 21.522], [-4.939, 2.666, 21.522]]}, "structure_relaxed_by_DFT": {"cell_angstrom": [[5.718, 5.934, 0.0], [-11.435, 5.934, 0.0], [0.0, 0.0, 27.022]], "elements": ["In", "In", "In", "O", "O", "O", "O", "O", "O", "La", "La", "La", "La", "La", "La", "O", "O", "O", "O", "O", "O", "O", "O", "O", "O", "O", "O", "In", "In", "In", "In", "In", "In", "O", "O", "O", "O", "O", "O", "La", "La", "La", "La", "La", "La", "O", "O", "O", "O", "O", "O", "O", "O", "O", "O", "O", "O", "In", "In", "In", "Co", "Co", "Co", "Co", "Co", "Co", "Co", "Co", "Co", "Co", "Co", "Co", "Co", "Co", "Co", "Co", "Co", "Co", "Co", "Co", "Co", "Co", "Co", "Co", "Co", "Co", "Co", "Co", "Co", "Co", "Co", "Co", "Co", "Co", "Co", "Co", "Co", "Co", "Co", "Co", "Co", "Co", "Co", "Co", "Co", "Co", "Co", "Co", "Co", "Co", "Co", "Co", "Co", "Co", "Co", "Co", "Co", "Co", "Co", "Co", "Co", "Co", "Co", "Co", "Co", "Co", "Co", "Co", "Co", "Co", "Co", "Co", "Co", "Co", "Co", "Co", "Co", "Co", "Co", "Co"], "positions_angstrom": [[-2.183, 9.665, 5.789], [3.535, 3.73, 5.789], [-2.183, 3.73, 5.789], [-2.597, 8.63, 7.614], [-8.315, 8.63, 7.614], [-2.597, 2.696, 7.614], [-9.397, 4.928, 6.156], [2.039, 4.928, 6.156], [-3.679, 4.928, 6.156], [-2.805, 6.284, 7.884], [-8.523, 6.284, 7.884], [2.913, 6.284, 7.884], [-5.233, 9.379, 7.538], [0.484, 3.444, 7.538], [-5.233, 3.444, 7.538], [-0.464, 8.86, 5.5], [-6.182, 8.86, 5.5], [-0.464, 2.926, 5.5], [-6.4, 5.474, 7.747], [5.035, 5.474, 7.747], [-0.682, 5.474, 7.747], [-3.978, 10.692, 9.297], [1.74, 4.758, 9.297], [-3.978, 4.758, 9.297], [-4.599, 7.725, 9.297], [1.119, 1.79, 9.297], [1.119, 7.725, 9.297], [-2.86, 8.89, 9.847], [2.852, 2.98, 9.815], [-2.862, 2.971, 9.839], [-5.693, 5.907, 9.74], [0.011, -0.003, 9.754], [0.026, 5.934, 9.776], [-1.725, 7.108, 10.346], [-7.465, 7.085, 10.224], [-1.735, 1.176, 10.338], [-6.864, 4.166, 10.434], [-6.88, 10.115, 10.382], [-1.144, 4.179, 10.405], [-8.379, 5.498, 11.862], [3.152, 5.447, 11.987], [-2.654, 5.509, 11.978], [-0.017, 8.615, 11.915], [-5.783, 8.507, 11.788], [-0.04, 2.677, 11.852], [-3.629, 9.293, 11.808], [2.079, 3.378, 11.785], [-3.616, 3.351, 11.81], [-4.954, 6.133, 11.779], [-10.782, 6.254, 11.841], [0.729, 6.278, 11.851], [-6.888, 4.048, 13.647], [-6.754, 9.986, 13.356], [-1.124, 4.23, 13.384], [-2.45, 6.977, 14.138], [-7.184, 7.013, 13.304], [-1.861, 0.616, 14.193], [-5.488, 5.677, 13.723], [6.2, 5.452, 13.739], [0.457, 5.631, 13.784], [-8.061, 4.813, 15.485], [-9.746, 6.668, 15.731], [-0.025, 2.546, 15.913], [-2.396, 1.924, 15.512], [-4.005, 3.72, 15.786], [-5.775, 5.552, 16.114], [-7.527, 7.261, 15.096], [-9.177, 9.017, 15.758], [-1.699, 4.191, 15.237], [-3.534, 6.014, 15.496], [-5.317, 7.902, 15.872], [-6.919, 9.627, 15.315], [2.737, 5.436, 15.479], [0.56, 4.907, 16.084], [-1.217, 6.702, 15.591], [-3.012, 8.364, 15.416], [-4.588, 10.219, 15.886], [-12.15, 6.163, 15.837], [1.014, 7.367, 15.769], [-6.334, 3.19, 15.535], [-6.708, 4.34, 17.769], [-8.372, 6.132, 17.58], [-10.101, 7.935, 17.779], [-1.019, 1.421, 17.773], [-2.674, 3.163, 17.652], [-4.35, 4.977, 17.833], [-6.176, 6.813, 17.88], [-7.793, 8.489, 17.563], [-0.455, 3.804, 17.815], [-2.105, 5.526, 17.518], [-3.835, 7.326, 17.642], [-5.575, 9.19, 17.763], [-7.278, 10.852, 17.612], [1.922, 4.355, 17.812], [0.104, 6.246, 17.834], [-1.579, 7.963, 17.562], [-3.244, 9.691, 17.68], [-10.717, 5.619, 17.776], [2.432, 6.722, 17.62], [-5.0, 2.64, 17.741], [-8.022, 4.865, 19.792], [-9.737, 6.645, 19.792], [-0.017, 2.491, 19.792], [-2.304, 1.898, 19.792], [-4.02, 3.678, 19.792], [-5.735, 5.458, 19.792], [-7.45, 7.238, 19.792], [-9.165, 9.019, 19.792], [-1.732, 4.271, 19.792], [-3.448, 6.052, 19.792], [-5.163, 7.832, 19.792], [-6.878, 9.612, 19.792], [2.842, 5.458, 19.792], [0.555, 4.865, 19.792], [-1.161, 6.645, 19.792], [-2.876, 8.425, 19.792], [-4.591, 10.206, 19.792], [-12.024, 6.052, 19.792], [1.126, 7.238, 19.792], [-6.306, 3.084, 19.792], [-6.688, 4.469, 21.796], [-8.403, 6.249, 21.796], [-10.118, 8.03, 21.796], [-0.97, 1.502, 21.796], [-2.685, 3.282, 21.796], [-4.401, 5.062, 21.796], [-6.116, 6.843, 21.796], [-7.831, 8.623, 21.796], [-0.398, 3.876, 21.796], [-2.114, 5.656, 21.796], [-3.829, 7.436, 21.796], [-5.544, 9.216, 21.796], [-7.259, 10.997, 21.796], [1.889, 4.469, 21.796], [0.174, 6.249, 21.796], [-1.542, 8.03, 21.796], [-3.257, 9.81, 21.796], [-10.69, 5.656, 21.796], [2.461, 6.843, 21.796], [-4.972, 2.689, 21.796]]}, "notes_on_the_results": {"warnings": ["This interface has reacted: the film has pulled 2 O out of place, breaking each one's shortest bond to the ceramic.", "The ceramic's top, from which the height is taken, is at its highest O, and 0.22 Å above the bare face's. Of the atoms in its outer 1 Å, 2 of 6 O have risen by 0.75 to 0.81 Å and 3 of 6 O have sunk by 0.32 to 0.62 Å. The rest have kept their heights within 0.1 Å.", "The film wasn't laid on the reconstruction whose surface energy is given, but on a costlier one. On the lower one its height, its structure and any barrier could differ a good deal."], "why_null": "Values of work_of_adhesion_J_per_m2, work_to_part_J_per_m2, work_to_part_before_sides_relax_J_per_m2, work_to_part_by_PET_MAD_J_per_m2, given_back_as_sides_relax_J_per_m2 and contact_angle_degrees that aren't known to be sound are left out."}, "run_times": ["search of a film's placings with PET-MAD (140 atoms): 186 s on 16 vCPUs (AMD EPYC).", "r²SCAN+rVV10 relaxation of a slab (140 atoms): 1,586 s on 60 vCPUs (AMD EPYC).", "r²SCAN+rVV10 relaxation of a slab, 5 runs (60 to 80 atoms): 64 to 3,407 s each on 16 vCPUs (AMD EPYC, Intel Xeon).", "r²SCAN+rVV10 levels of a slab (140 atoms): 223 s on 60 vCPUs (Intel Xeon)."]}